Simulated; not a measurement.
{"material": "amorphous Zr₀.₆La₀.₄O₁.₈ on GaN", "family": "amorphous insulators on GaN and silicon carbide", "design": {"channel": "GaN", "host": "Zr", "guest": "La", "share": 0.4, "nitrogen": 0}, "what": "one periodic stack of amorphous Zr₀.₆La₀.₄O₁.₈ and GaN(0001), with two interfaces", "formula": "Ga120La14Zr21H18N120O72", "method": "Quenched from the melt with the learned potential PET-MAD, and partly relaxed in r²SCAN with the channel's inner planes held. The barriers use this stack's line-up, HSE06 edges for the channel, and dielectric-dependent PBE0 edges for the vibrating glass. The channel is two mirrored halves, whose backs are capped with hydrogen and face each other across a gap.", "check_against_measurements": {"summary": "Barriers for holes were compared with 18 photoemission values from three groups, mostly of simple oxides on GaN. A change of insulator within one group's values was 0.63 eV off, against 1.03 eV for predicting no change, but among the metal oxides alone it was hardly better than predicting no change. Barriers for electrons failed the same check (1.6 eV off, no better than no change), and oxynitrides, the interface's own dipole and the other properties are unchecked.", "properties": {"barrier for holes": {"bar": "missed, with an error in a change of 0.63 eV, where 0.5 was allowed and predicting no change gives 1.03", "least_change_taken_as_resolved": "0.65 eV"}}, "failed": {"barrier for electrons": "an error in a change of 1.63 eV, against a bar of 0.50 and 1.60 for predicting no change"}}, "known_limit": "Against 12 measured cases on GaN and SiC, ten of this method's conduction edges were within about 0.8 eV, as often high as low. MgO's was about 3 eV too low, and that of an oxide of Al and Ti 1.5 eV too high. So a change in the barrier for electrons between insulators was no better than predicting none.", "caveats": ["By our own rule, a cell is partly crystallised if its cations' strongest Bragg peak is over half a perfect crystal's. Glassy ones have 0.15 to 0.4 of it, and some lie between.", "The hybrid's gaps of these glasses can miss those of real films by about 2 eV either way. Silica's is 9.9 eV against a measured 8.9 (Afanas'ev and Stesmans, 2000), and MgO's barriers on GaN are 2.3 eV for holes and 0.1 for electrons, against a measured 1.2 and 2.8 (Supardan and colleagues, 2019)."], "against_photoemission": "This very pair wasn't compared. In the check's ZrO₂ on GaN, the insulator's conduction edge over the channel's valence edge is 0.32 eV below one group's measured value, and the barrier for holes is 0.75 eV above one group's measured value. This design may miss by another amount.", "quench_ps": 13.8, "partly_crystallised": false, "strongest_bragg_peak_of_the_cations": 0.365, "barriers_ev": {"electrons": 1.553, "holes": 0.826}, "r2scan_gap_at_one_k_point_ev": 2.274, "largest_force_left_ev_angstrom": 0.378, "structure_from_learned_potential": {"lattice_angstrom": [[9.567, 5.524, 0.0], [-9.567, 5.524, 0.0], [0.0, 0.0, 45.693]], "sites_fractional": [["Ga", 0.9976, 0.4976, 0.6121], ["Ga", 0.1672, 0.8321, 0.6044], ["Ga", 0.9956, 0.9937, 0.6173], ["Ga", 0.1667, 0.3306, 0.6113], ["Ga", 0.3268, 0.672, 0.6139], ["Ga", 0.3303, 0.1662, 0.6157], ["Ga", 0.4921, 0.4973, 0.6175], ["Ga", 0.6648, 0.8332, 0.6167], ["Ga", 0.5006, 0.9981, 0.6158], ["Ga", 0.6611, 0.3291, 0.6148], ["Ga", 0.8316, 0.6666, 0.6057], ["Ga", 0.8345, 0.1639, 0.6162], ["N", 0.1601, 0.663, 0.5974], ["N", 0.3341, 0.0012, 0.6003], ["N", 0.1618, 0.1585, 0.6004], ["N", 0.3325, 0.5047, 0.6005], ["N", 0.4999, 0.8338, 0.6004], ["N", 0.4956, 0.3335, 0.6008], ["N", 0.6622, 0.6639, 0.6013], ["N", 0.8318, 0.997, 0.6012], ["N", 0.6682, 0.1658, 0.6012], ["N", 0.8288, 0.4972, 0.6], ["N", 0.9995, 0.8322, 0.5983], ["N", 0.9977, 0.3302, 0.5994], ["Ga", 0.1666, 0.6643, 0.5552], ["Ga", 0.3369, 0.0035, 0.5566], ["Ga", 0.166, 0.1647, 0.5576], ["Ga", 0.3339, 0.501, 0.5576], ["Ga", 0.5006, 0.834, 0.5578], ["Ga", 0.4994, 0.334, 0.558], ["Ga", 0.6628, 0.6663, 0.5571], ["Ga", 0.833, 0.9999, 0.5583], ["Ga", 0.6677, 0.1663, 0.5581], ["Ga", 0.8324, 0.4975, 0.5563], ["Ga", 0.9998, 0.8353, 0.555], ["Ga", 0.999, 0.3314, 0.557], ["N", 0.0, 0.5, 0.5432], ["N", 0.1667, 0.8333, 0.5432], ["N", 0.0, 0.0, 0.5432], ["N", 0.1667, 0.3333, 0.5432], ["N", 0.3333, 0.6667, 0.5432], ["N", 0.3333, 0.1667, 0.5432], ["N", 0.5, 0.5, 0.5432], ["N", 0.6667, 0.8333, 0.5432], ["N", 0.5, 0.0, 0.5432], ["N", 0.6667, 0.3333, 0.5432], ["N", 0.8333, 0.6667, 0.5432], ["N", 0.8333, 0.1667, 0.5432], ["Ga", 0.0, 0.5, 0.5004], ["Ga", 0.1667, 0.8333, 0.5004], ["Ga", 0.0, 0.0, 0.5004], ["Ga", 0.1667, 0.3333, 0.5004], ["Ga", 0.3333, 0.6667, 0.5004], ["Ga", 0.3333, 0.1667, 0.5004], ["Ga", 0.5, 0.5, 0.5004], ["Ga", 0.6667, 0.8333, 0.5004], ["Ga", 0.5, 0.0, 0.5004], ["Ga", 0.6667, 0.3333, 0.5004], ["Ga", 0.8333, 0.6667, 0.5004], ["Ga", 0.8333, 0.1667, 0.5004], ["N", 0.1667, 0.6667, 0.4864], ["N", 0.3333, 1.0, 0.4864], ["N", 0.1667, 0.1667, 0.4864], ["N", 0.3333, 0.5, 0.4864], ["N", 0.5, 0.8333, 0.4864], ["N", 0.5, 0.3333, 0.4864], ["N", 0.6667, 0.6667, 0.4864], ["N", 0.8333, 1.0, 0.4864], ["N", 0.6667, 0.1667, 0.4864], ["N", 0.8333, 0.5, 0.4864], ["N", 0.0, 0.8333, 0.4864], ["N", 1.0, 0.3333, 0.4864], ["Ga", 0.1667, 0.6667, 0.4435], ["Ga", 0.3333, 1.0, 0.4435], ["Ga", 0.1667, 0.1667, 0.4435], ["Ga", 0.3333, 0.5, 0.4435], ["Ga", 0.5, 0.8333, 0.4435], ["Ga", 0.5, 0.3333, 0.4435], ["Ga", 0.6667, 0.6667, 0.4435], ["Ga", 0.8333, 1.0, 0.4435], ["Ga", 0.6667, 0.1667, 0.4435], ["Ga", 0.8333, 0.5, 0.4435], ["Ga", 0.0, 0.8333, 0.4435], ["Ga", 1.0, 0.3333, 0.4435], ["N", 0.0, 0.5, 0.4295], ["N", 0.1667, 0.8333, 0.4295], ["N", 0.0, 0.0, 0.4295], ["N", 0.1667, 0.3333, 0.4295], ["N", 0.3333, 0.6667, 0.4295], ["N", 0.3333, 0.1667, 0.4295], ["N", 0.5, 0.5, 0.4295], ["N", 0.6667, 0.8333, 0.4295], ["N", 0.5, 0.0, 0.4295], ["N", 0.6667, 0.3333, 0.4295], ["N", 0.8333, 0.6667, 0.4295], ["N", 0.8333, 0.1667, 0.4295], ["Ga", 0.0, 0.5, 0.3867], ["Ga", 0.1667, 0.8333, 0.3867], ["Ga", 0.0, 0.0, 0.3867], ["Ga", 0.1667, 0.3333, 0.3867], ["Ga", 0.3333, 0.6667, 0.3867], ["Ga", 0.3333, 0.1667, 0.3867], ["Ga", 0.5, 0.5, 0.3867], ["Ga", 0.6667, 0.8333, 0.3867], ["Ga", 0.5, 0.0, 0.3867], ["Ga", 0.6667, 0.3333, 0.3867], ["Ga", 0.8333, 0.6667, 0.3867], ["Ga", 0.8333, 0.1667, 0.3867], ["N", 0.1667, 0.6667, 0.3727], ["N", 0.3333, 1.0, 0.3727], ["N", 0.1667, 0.1667, 0.3727], ["N", 0.3333, 0.5, 0.3727], ["N", 0.5, 0.8333, 0.3727], ["N", 0.5, 0.3333, 0.3727], ["N", 0.6667, 0.6667, 0.3727], ["N", 0.8333, 1.0, 0.3727], ["N", 0.6667, 0.1667, 0.3727], ["N", 0.8333, 0.5, 0.3727], ["N", 0.0, 0.8333, 0.3727], ["N", 1.0, 0.3333, 0.3727], ["H", 0.3333, 1.0, 0.3504], ["H", 0.1667, 0.1667, 0.3504], ["H", 0.3333, 0.5, 0.3504], ["H", 0.5, 0.8333, 0.3504], ["H", 0.6667, 0.6667, 0.3504], ["H", 0.6667, 0.1667, 0.3504], ["H", 0.8333, 0.5, 0.3504], ["H", 0.0, 0.8333, 0.3504], ["H", 1.0, 0.3333, 0.3504], ["Ga", 0.9968, 0.4973, 0.0016], ["Ga", 0.1671, 0.8427, 0.9994], ["Ga", 0.0006, 0.0055, 0.9979], ["Ga", 0.1669, 0.3348, 0.9986], ["Ga", 0.3339, 0.6672, 0.9993], ["Ga", 0.3318, 0.1682, 0.0022], ["Ga", 0.5024, 0.4992, 0.999], ["Ga", 0.668, 0.8375, 0.9994], ["Ga", 0.4989, 0.0011, 0.9996], ["Ga", 0.6662, 0.3346, 0.002], ["Ga", 0.8357, 0.669, 0.9996], ["Ga", 0.8313, 0.168, 0.0022], ["N", 0.1665, 0.6706, 0.012], ["N", 0.334, 0.0018, 0.0145], ["N", 0.164, 0.1685, 0.0139], ["N", 0.3356, 0.5016, 0.0132], ["N", 0.4999, 0.8333, 0.0136], ["N", 0.5002, 0.3354, 0.0148], ["N", 0.6664, 0.6689, 0.0127], ["N", 0.8339, 0.0009, 0.0137], ["N", 0.6638, 0.1664, 0.0149], ["N", 0.8326, 0.5023, 0.0148], ["N", 0.9995, 0.8388, 0.0134], ["N", 0.0014, 0.3334, 0.0146], ["Ga", 0.1672, 0.6678, 0.0562], ["Ga", 0.3336, 0.9999, 0.057], ["Ga", 0.1655, 0.1668, 0.0566], ["Ga", 0.3338, 0.5001, 0.0562], ["Ga", 0.5002, 0.8332, 0.0565], ["Ga", 0.5001, 0.3341, 0.0573], ["Ga", 0.6664, 0.6668, 0.0562], ["Ga", 0.8339, 0.9995, 0.0567], ["Ga", 0.6658, 0.1662, 0.0573], ["Ga", 0.8332, 0.5007, 0.0572], ["Ga", 0.0, 0.8345, 0.0564], ["Ga", 0.0009, 0.3333, 0.0571], ["N", 0.0, 0.5, 0.0708], ["N", 0.1667, 0.8333, 0.0708], ["N", 0.0, 0.0, 0.0708], ["N", 0.1667, 0.3333, 0.0708], ["N", 0.3333, 0.6667, 0.0708], ["N", 0.3333, 0.1667, 0.0708], ["N", 0.5, 0.5, 0.0708], ["N", 0.6667, 0.8333, 0.0708], ["N", 0.5, 0.0, 0.0708], ["N", 0.6667, 0.3333, 0.0708], ["N", 0.8333, 0.6667, 0.0708], ["N", 0.8333, 0.1667, 0.0708], ["Ga", 0.0, 0.5, 0.1137], ["Ga", 0.1667, 0.8333, 0.1137], ["Ga", 0.0, 0.0, 0.1137], ["Ga", 0.1667, 0.3333, 0.1137], ["Ga", 0.3333, 0.6667, 0.1137], ["Ga", 0.3333, 0.1667, 0.1137], ["Ga", 0.5, 0.5, 0.1137], ["Ga", 0.6667, 0.8333, 0.1137], ["Ga", 0.5, 0.0, 0.1137], ["Ga", 0.6667, 0.3333, 0.1137], ["Ga", 0.8333, 0.6667, 0.1137], ["Ga", 0.8333, 0.1667, 0.1137], ["N", 0.1667, 0.6667, 0.1277], ["N", 0.3333, 1.0, 0.1277], ["N", 0.1667, 0.1667, 0.1277], ["N", 0.3333, 0.5, 0.1277], ["N", 0.5, 0.8333, 0.1277], ["N", 0.5, 0.3333, 0.1277], ["N", 0.6667, 0.6667, 0.1277], ["N", 0.8333, 1.0, 0.1277], ["N", 0.6667, 0.1667, 0.1277], ["N", 0.8333, 0.5, 0.1277], ["N", 0.0, 0.8333, 0.1277], ["N", 1.0, 0.3333, 0.1277], ["Ga", 0.1667, 0.6667, 0.1705], ["Ga", 0.3333, 1.0, 0.1705], ["Ga", 0.1667, 0.1667, 0.1705], ["Ga", 0.3333, 0.5, 0.1705], ["Ga", 0.5, 0.8333, 0.1705], ["Ga", 0.5, 0.3333, 0.1705], ["Ga", 0.6667, 0.6667, 0.1705], ["Ga", 0.8333, 1.0, 0.1705], ["Ga", 0.6667, 0.1667, 0.1705], ["Ga", 0.8333, 0.5, 0.1705], ["Ga", 0.0, 0.8333, 0.1705], ["Ga", 1.0, 0.3333, 0.1705], ["N", 0.0, 0.5, 0.1845], ["N", 0.1667, 0.8333, 0.1845], ["N", 0.0, 0.0, 0.1845], ["N", 0.1667, 0.3333, 0.1845], ["N", 0.3333, 0.6667, 0.1845], ["N", 0.3333, 0.1667, 0.1845], ["N", 0.5, 0.5, 0.1845], ["N", 0.6667, 0.8333, 0.1845], ["N", 0.5, 0.0, 0.1845], ["N", 0.6667, 0.3333, 0.1845], ["N", 0.8333, 0.6667, 0.1845], ["N", 0.8333, 0.1667, 0.1845], ["Ga", 0.0, 0.5, 0.2274], ["Ga", 0.1667, 0.8333, 0.2274], ["Ga", 0.0, 0.0, 0.2274], ["Ga", 0.1667, 0.3333, 0.2274], ["Ga", 0.3333, 0.6667, 0.2274], ["Ga", 0.3333, 0.1667, 0.2274], ["Ga", 0.5, 0.5, 0.2274], ["Ga", 0.6667, 0.8333, 0.2274], ["Ga", 0.5, 0.0, 0.2274], ["Ga", 0.6667, 0.3333, 0.2274], ["Ga", 0.8333, 0.6667, 0.2274], ["Ga", 0.8333, 0.1667, 0.2274], ["N", 0.1667, 0.6667, 0.2414], ["N", 0.3333, 1.0, 0.2414], ["N", 0.1667, 0.1667, 0.2414], ["N", 0.3333, 0.5, 0.2414], ["N", 0.5, 0.8333, 0.2414], ["N", 0.5, 0.3333, 0.2414], ["N", 0.6667, 0.6667, 0.2414], ["N", 0.8333, 1.0, 0.2414], ["N", 0.6667, 0.1667, 0.2414], ["N", 0.8333, 0.5, 0.2414], ["N", 0.0, 0.8333, 0.2414], ["N", 1.0, 0.3333, 0.2414], ["H", 0.3333, 1.0, 0.2637], ["H", 0.1667, 0.1667, 0.2637], ["H", 0.3333, 0.5, 0.2637], ["H", 0.5, 0.8333, 0.2637], ["H", 0.6667, 0.6667, 0.2637], ["H", 0.6667, 0.1667, 0.2637], ["H", 0.8333, 0.5, 0.2637], ["H", 0.0, 0.8333, 0.2637], ["H", 1.0, 0.3333, 0.2637], ["O", 0.6592, 0.324, 0.9611], ["O", 0.6453, 0.2046, 0.7147], ["O", 0.5256, 0.6744, 0.9153], ["O", 0.8856, 0.2108, 0.9077], ["O", 0.7375, 0.4702, 0.7324], ["O", 0.9649, 0.3855, 0.7117], ["O", 0.3391, 0.6631, 0.9575], ["Zr", 0.6331, 0.8532, 0.8285], ["La", 0.6038, 0.6935, 0.7564], ["O", 0.7494, 0.7172, 0.7173], ["Zr", 0.4825, 0.2805, 0.9356], ["Zr", 0.1596, 0.5221, 0.7374], ["Zr", 0.7931, 0.4758, 0.872], ["O", 0.0007, 0.0297, 0.9561], ["O", 0.3995, 0.3648, 0.9063], ["O", 0.6162, 0.4263, 0.8468], ["O", 0.2593, 0.8154, 0.8329], ["O", 0.3696, 0.0235, 0.7111], ["O", 0.2657, 0.7116, 0.717], ["O", 0.9024, 0.0304, 0.7417], ["O", 0.8072, 0.6983, 0.7772], ["La", 0.5125, 0.9757, 0.7435], ["O", 0.2925, 0.5422, 0.7686], ["Zr", 0.391, 0.0153, 0.8248], ["O", 0.329, 0.1724, 0.9622], ["O", 0.108, 0.0967, 0.8841], ["O", 0.1735, 0.326, 0.6515], ["Zr", 0.4914, 0.8444, 0.9323], ["Zr", 0.2891, 0.2965, 0.6846], ["O", 0.3022, 0.3494, 0.85], ["La", 0.1801, 0.8262, 0.6895], ["O", 0.1035, 0.5427, 0.8543], ["O", 0.4936, 0.0167, 0.6552], ["O", 0.8176, 0.1647, 0.9618], ["O", 0.8017, 0.2998, 0.8561], ["O", 0.6546, 0.3347, 0.6548], ["O", 0.5235, 0.463, 0.7855], ["Zr", 0.8392, 0.0346, 0.9314], ["Zr", 0.2835, 0.7019, 0.8649], ["La", 0.5004, 0.2806, 0.7536], ["La", 0.0628, 0.3235, 0.8708], ["O", 0.9501, 0.6664, 0.6965], ["O", 0.8697, 0.1712, 0.6568], ["O", 0.2487, 0.5176, 0.8975], ["O", 0.5766, 0.833, 0.7204], ["O", 0.474, 0.1444, 0.8608], ["O", 0.7088, 0.5697, 0.8983], ["O", 0.2362, 0.0641, 0.8355], ["Zr", 0.5078, 0.1656, 0.6813], ["O", 0.4805, 0.5008, 0.6579], ["O", 0.2324, 0.446, 0.7022], ["La", 0.8736, 0.1198, 0.7886], ["O", 0.5105, 0.4853, 0.9573], ["O", 0.6529, 0.8195, 0.6564], ["O", 0.4443, 0.6999, 0.8468], ["Zr", 0.1345, 0.9865, 0.9273], ["O", 0.3336, 0.8036, 0.9036], ["La", 0.9964, 0.9247, 0.8443], ["Zr", 0.9099, 0.683, 0.74], ["O", 0.2994, 0.7144, 0.6513], ["O", 0.9701, 0.9277, 0.6542], ["O", 0.8378, 0.6755, 0.9596], ["O", 0.2797, 0.2412, 0.7547], ["Zr", 0.7096, 0.538, 0.8086], ["O", 0.3329, 0.1044, 0.9106], ["O", 0.8426, 0.8764, 0.9097], ["Zr", 0.6459, 0.134, 0.8753], ["O", 0.1568, 0.8656, 0.959], ["O", 0.8884, 0.6045, 0.8376], ["O", 0.835, 0.995, 0.8374], ["O", 0.4736, 0.3321, 0.7036], ["O", 0.1232, 0.1394, 0.7028], ["Zr", 0.7185, 0.6971, 0.9309], ["O", 0.6812, 0.6987, 0.8313], ["O", 0.0812, 0.8789, 0.736], ["O", 0.0002, 0.4924, 0.6517], ["La", 0.8389, 0.9541, 0.6899], ["O", 0.7739, 0.4159, 0.7881], ["Zr", 0.0943, 0.0608, 0.7467], ["La", 0.2527, 0.3408, 0.7977], ["O", 0.0622, 0.076, 0.7916], ["O", 0.921, 0.4837, 0.9057], ["La", 0.4366, 0.6839, 0.6822], ["O", 0.4235, 0.068, 0.7835], ["La", 0.0076, 0.5036, 0.8072], ["Zr", 0.3379, 0.4915, 0.934], ["O", 0.1873, 0.3588, 0.9587], ["O", 0.4875, 0.9757, 0.9599], ["La", 0.512, 0.5479, 0.8686], ["O", 0.5666, 0.9952, 0.8398], ["O", 0.0742, 0.8262, 0.9019], ["O", 0.6792, 0.856, 0.9571], ["O", 0.645, 0.988, 0.9053], ["La", 0.7072, 0.531, 0.684], ["Zr", 0.8209, 0.3434, 0.7446], ["Zr", 0.821, 0.3254, 0.9362], ["O", 0.9722, 0.4738, 0.9616], ["La", 0.1077, 0.6694, 0.9309], ["O", 0.6458, 0.2733, 0.9064], ["Zr", 0.3133, 0.1917, 0.8717], ["Zr", 0.0231, 0.3549, 0.6731], ["O", 0.6232, 0.875, 0.7864], ["O", 0.7107, 0.1595, 0.765], ["O", 0.0165, 0.5859, 0.7551], ["O", 0.3352, 0.1715, 0.6562], ["O", 0.996, 0.3489, 0.7661], ["O", 0.0478, 0.3152, 0.8209]]}, "structure_after_r2scan": {"lattice_angstrom": [[9.567, 5.524, 0.0], [-9.567, 5.524, 0.0], [0.0, 0.0, 45.693]], "sites_fractional": [["Ga", 0.0006, 0.4928, 0.6128], ["Ga", 0.182, 0.8228, 0.6123], ["Ga", 0.0038, 0.9934, 0.6184], ["Ga", 0.1706, 0.3336, 0.6122], ["Ga", 0.3239, 0.6745, 0.6117], ["Ga", 0.3333, 0.1682, 0.6179], ["Ga", 0.4952, 0.5002, 0.6176], ["Ga", 0.6691, 0.8339, 0.616], ["Ga", 0.5027, 0.001, 0.6177], ["Ga", 0.6653, 0.3318, 0.6149], ["Ga", 0.8392, 0.6681, 0.606], ["Ga", 0.8385, 0.1634, 0.6165], ["N", 0.1565, 0.6549, 0.5955], ["N", 0.3372, 0.0029, 0.6017], ["N", 0.167, 0.1618, 0.6014], ["N", 0.3363, 0.5088, 0.6005], ["N", 0.5028, 0.8358, 0.6008], ["N", 0.4978, 0.3347, 0.6014], ["N", 0.6677, 0.6645, 0.6014], ["N", 0.8382, 0.9964, 0.6015], ["N", 0.6713, 0.1665, 0.6018], ["N", 0.8335, 0.4969, 0.6], ["N", 0.0117, 0.8318, 0.6006], ["N", 1.0, 0.3265, 0.5991], ["Ga", 0.1654, 0.6653, 0.5548], ["Ga", 0.3352, 0.0021, 0.5582], ["Ga", 0.1668, 0.1651, 0.5584], ["Ga", 0.3341, 0.5015, 0.5576], ["Ga", 0.5012, 0.8351, 0.558], ["Ga", 0.4989, 0.3334, 0.5585], ["Ga", 0.6639, 0.6662, 0.5574], ["Ga", 0.8346, 0.0003, 0.5586], ["Ga", 0.6676, 0.1659, 0.5586], ["Ga", 0.8333, 0.4974, 0.5566], ["Ga", 0.004, 0.8362, 0.5569], ["Ga", 0.9995, 0.3314, 0.5571], ["N", 0.0, 0.5, 0.5432], ["N", 0.1667, 0.8333, 0.5432], ["N", 0.0, 0.0, 0.5432], ["N", 0.1667, 0.3333, 0.5432], ["N", 0.3333, 0.6667, 0.5432], ["N", 0.3333, 0.1667, 0.5432], ["N", 0.5, 0.5, 0.5432], ["N", 0.6667, 0.8333, 0.5432], ["N", 0.5, 0.0, 0.5432], ["N", 0.6667, 0.3333, 0.5432], ["N", 0.8333, 0.6667, 0.5432], ["N", 0.8333, 0.1667, 0.5432], ["Ga", 0.0, 0.5, 0.5004], ["Ga", 0.1667, 0.8333, 0.5004], ["Ga", 0.0, 0.0, 0.5004], ["Ga", 0.1667, 0.3333, 0.5004], ["Ga", 0.3333, 0.6667, 0.5004], ["Ga", 0.3333, 0.1667, 0.5004], ["Ga", 0.5, 0.5, 0.5004], ["Ga", 0.6667, 0.8333, 0.5004], ["Ga", 0.5, 0.0, 0.5004], ["Ga", 0.6667, 0.3333, 0.5004], ["Ga", 0.8333, 0.6667, 0.5004], ["Ga", 0.8333, 0.1667, 0.5004], ["N", 0.1667, 0.6667, 0.4864], ["N", 0.3333, 1.0, 0.4864], ["N", 0.1667, 0.1667, 0.4864], ["N", 0.3333, 0.5, 0.4864], ["N", 0.5, 0.8333, 0.4864], ["N", 0.5, 0.3333, 0.4864], ["N", 0.6667, 0.6667, 0.4864], ["N", 0.8333, 1.0, 0.4864], ["N", 0.6667, 0.1667, 0.4864], ["N", 0.8333, 0.5, 0.4864], ["N", 0.0, 0.8333, 0.4864], ["N", 1.0, 0.3333, 0.4864], ["Ga", 0.1667, 0.6667, 0.4435], ["Ga", 0.3333, 1.0, 0.4435], ["Ga", 0.1667, 0.1667, 0.4435], ["Ga", 0.3333, 0.5, 0.4435], ["Ga", 0.5, 0.8333, 0.4435], ["Ga", 0.5, 0.3333, 0.4435], ["Ga", 0.6667, 0.6667, 0.4435], ["Ga", 0.8333, 1.0, 0.4435], ["Ga", 0.6667, 0.1667, 0.4435], ["Ga", 0.8333, 0.5, 0.4435], ["Ga", 0.0, 0.8333, 0.4435], ["Ga", 1.0, 0.3333, 0.4435], ["N", 0.0, 0.5, 0.4295], ["N", 0.1667, 0.8333, 0.4295], ["N", 0.0, 0.0, 0.4295], ["N", 0.1667, 0.3333, 0.4295], ["N", 0.3333, 0.6667, 0.4295], ["N", 0.3333, 0.1667, 0.4295], ["N", 0.5, 0.5, 0.4295], ["N", 0.6667, 0.8333, 0.4295], ["N", 0.5, 0.0, 0.4295], ["N", 0.6667, 0.3333, 0.4295], ["N", 0.8333, 0.6667, 0.4295], ["N", 0.8333, 0.1667, 0.4295], ["Ga", 0.0, 0.5, 0.3867], ["Ga", 0.1667, 0.8333, 0.3867], ["Ga", 0.0, 0.0, 0.3867], ["Ga", 0.1667, 0.3333, 0.3867], ["Ga", 0.3333, 0.6667, 0.3867], ["Ga", 0.3333, 0.1667, 0.3867], ["Ga", 0.5, 0.5, 0.3867], ["Ga", 0.6667, 0.8333, 0.3867], ["Ga", 0.5, 0.0, 0.3867], ["Ga", 0.6667, 0.3333, 0.3867], ["Ga", 0.8333, 0.6667, 0.3867], ["Ga", 0.8333, 0.1667, 0.3867], ["N", 0.1667, 0.6667, 0.3727], ["N", 0.3333, 1.0, 0.3727], ["N", 0.1667, 0.1667, 0.3727], ["N", 0.3333, 0.5, 0.3727], ["N", 0.5, 0.8333, 0.3727], ["N", 0.5, 0.3333, 0.3727], ["N", 0.6667, 0.6667, 0.3727], ["N", 0.8333, 1.0, 0.3727], ["N", 0.6667, 0.1667, 0.3727], ["N", 0.8333, 0.5, 0.3727], ["N", 0.0, 0.8333, 0.3727], ["N", 1.0, 0.3333, 0.3727], ["H", 0.3333, 1.0, 0.3504], ["H", 0.1667, 0.1667, 0.3504], ["H", 0.3333, 0.5, 0.3504], ["H", 0.5, 0.8333, 0.3504], ["H", 0.6667, 0.6667, 0.3504], ["H", 0.6667, 0.1667, 0.3504], ["H", 0.8333, 0.5, 0.3504], ["H", 0.0, 0.8333, 0.3504], ["H", 1.0, 0.3333, 0.3504], ["Ga", 0.9963, 0.4967, 0.001], ["Ga", 0.1667, 0.8397, 0.9999], ["Ga", 0.9988, 0.0034, 0.9985], ["Ga", 0.1672, 0.3346, 0.9982], ["Ga", 0.3336, 0.6663, 0.9984], ["Ga", 0.3306, 0.1667, 0.0016], ["Ga", 0.5022, 0.4996, 0.9984], ["Ga", 0.6673, 0.8368, 0.9986], ["Ga", 0.498, 0.9995, 0.9994], ["Ga", 0.6651, 0.3334, 0.0017], ["Ga", 0.8344, 0.6684, 0.9992], ["Ga", 0.8305, 0.1666, 0.0019], ["N", 0.1665, 0.6686, 0.0123], ["N", 0.3337, 0.0013, 0.0145], ["N", 0.1636, 0.1677, 0.0138], ["N", 0.3356, 0.5014, 0.013], ["N", 0.4996, 0.8322, 0.0134], ["N", 0.4986, 0.3345, 0.0143], ["N", 0.6659, 0.6687, 0.0127], ["N", 0.8327, 0.9998, 0.0138], ["N", 0.6632, 0.1655, 0.0148], ["N", 0.832, 0.5016, 0.0145], ["N", 0.9988, 0.8372, 0.0136], ["N", 0.0011, 0.3326, 0.0142], ["Ga", 0.1673, 0.6674, 0.0561], ["Ga", 0.3338, 0.0001, 0.0569], ["Ga", 0.1655, 0.1669, 0.0565], ["Ga", 0.3339, 0.5002, 0.056], ["Ga", 0.5001, 0.8329, 0.0562], ["Ga", 0.4998, 0.334, 0.0569], ["Ga", 0.6663, 0.6669, 0.056], ["Ga", 0.8334, 0.9993, 0.0566], ["Ga", 0.6656, 0.166, 0.0571], ["Ga", 0.8332, 0.5007, 0.057], ["Ga", 0.9997, 0.8342, 0.0563], ["Ga", 0.0009, 0.3332, 0.0568], ["N", 0.0, 0.5, 0.0708], ["N", 0.1667, 0.8333, 0.0708], ["N", 0.0, 0.0, 0.0708], ["N", 0.1667, 0.3333, 0.0708], ["N", 0.3333, 0.6667, 0.0708], ["N", 0.3333, 0.1667, 0.0708], ["N", 0.5, 0.5, 0.0708], ["N", 0.6667, 0.8333, 0.0708], ["N", 0.5, 0.0, 0.0708], ["N", 0.6667, 0.3333, 0.0708], ["N", 0.8333, 0.6667, 0.0708], ["N", 0.8333, 0.1667, 0.0708], ["Ga", 0.0, 0.5, 0.1137], ["Ga", 0.1667, 0.8333, 0.1137], ["Ga", 0.0, 0.0, 0.1137], ["Ga", 0.1667, 0.3333, 0.1137], ["Ga", 0.3333, 0.6667, 0.1137], ["Ga", 0.3333, 0.1667, 0.1137], ["Ga", 0.5, 0.5, 0.1137], ["Ga", 0.6667, 0.8333, 0.1137], ["Ga", 0.5, 0.0, 0.1137], ["Ga", 0.6667, 0.3333, 0.1137], ["Ga", 0.8333, 0.6667, 0.1137], ["Ga", 0.8333, 0.1667, 0.1137], ["N", 0.1667, 0.6667, 0.1277], ["N", 0.3333, 1.0, 0.1277], ["N", 0.1667, 0.1667, 0.1277], ["N", 0.3333, 0.5, 0.1277], ["N", 0.5, 0.8333, 0.1277], ["N", 0.5, 0.3333, 0.1277], ["N", 0.6667, 0.6667, 0.1277], ["N", 0.8333, 1.0, 0.1277], ["N", 0.6667, 0.1667, 0.1277], ["N", 0.8333, 0.5, 0.1277], ["N", 0.0, 0.8333, 0.1277], ["N", 1.0, 0.3333, 0.1277], ["Ga", 0.1667, 0.6667, 0.1705], ["Ga", 0.3333, 1.0, 0.1705], ["Ga", 0.1667, 0.1667, 0.1705], ["Ga", 0.3333, 0.5, 0.1705], ["Ga", 0.5, 0.8333, 0.1705], ["Ga", 0.5, 0.3333, 0.1705], ["Ga", 0.6667, 0.6667, 0.1705], ["Ga", 0.8333, 1.0, 0.1705], ["Ga", 0.6667, 0.1667, 0.1705], ["Ga", 0.8333, 0.5, 0.1705], ["Ga", 0.0, 0.8333, 0.1705], ["Ga", 1.0, 0.3333, 0.1705], ["N", 0.0, 0.5, 0.1845], ["N", 0.1667, 0.8333, 0.1845], ["N", 0.0, 0.0, 0.1845], ["N", 0.1667, 0.3333, 0.1845], ["N", 0.3333, 0.6667, 0.1845], ["N", 0.3333, 0.1667, 0.1845], ["N", 0.5, 0.5, 0.1845], ["N", 0.6667, 0.8333, 0.1845], ["N", 0.5, 0.0, 0.1845], ["N", 0.6667, 0.3333, 0.1845], ["N", 0.8333, 0.6667, 0.1845], ["N", 0.8333, 0.1667, 0.1845], ["Ga", 0.0, 0.5, 0.2274], ["Ga", 0.1667, 0.8333, 0.2274], ["Ga", 0.0, 0.0, 0.2274], ["Ga", 0.1667, 0.3333, 0.2274], ["Ga", 0.3333, 0.6667, 0.2274], ["Ga", 0.3333, 0.1667, 0.2274], ["Ga", 0.5, 0.5, 0.2274], ["Ga", 0.6667, 0.8333, 0.2274], ["Ga", 0.5, 0.0, 0.2274], ["Ga", 0.6667, 0.3333, 0.2274], ["Ga", 0.8333, 0.6667, 0.2274], ["Ga", 0.8333, 0.1667, 0.2274], ["N", 0.1667, 0.6667, 0.2414], ["N", 0.3333, 1.0, 0.2414], ["N", 0.1667, 0.1667, 0.2414], ["N", 0.3333, 0.5, 0.2414], ["N", 0.5, 0.8333, 0.2414], ["N", 0.5, 0.3333, 0.2414], ["N", 0.6667, 0.6667, 0.2414], ["N", 0.8333, 1.0, 0.2414], ["N", 0.6667, 0.1667, 0.2414], ["N", 0.8333, 0.5, 0.2414], ["N", 0.0, 0.8333, 0.2414], ["N", 1.0, 0.3333, 0.2414], ["H", 0.3333, 1.0, 0.2637], ["H", 0.1667, 0.1667, 0.2637], ["H", 0.3333, 0.5, 0.2637], ["H", 0.5, 0.8333, 0.2637], ["H", 0.6667, 0.6667, 0.2637], ["H", 0.6667, 0.1667, 0.2637], ["H", 0.8333, 0.5, 0.2637], ["H", 0.0, 0.8333, 0.2637], ["H", 1.0, 0.3333, 0.2637], ["O", 0.6553, 0.3203, 0.9613], ["O", 0.6668, 0.2291, 0.7156], ["O", 0.5225, 0.6724, 0.9141], ["O", 0.8991, 0.2209, 0.9096], ["O", 0.7591, 0.4995, 0.7331], ["O", 0.9893, 0.4166, 0.7123], ["O", 0.3398, 0.6609, 0.9568], ["Zr", 0.6345, 0.8615, 0.829], ["La", 0.6018, 0.7115, 0.7544], ["O", 0.7532, 0.736, 0.7162], ["Zr", 0.4828, 0.2754, 0.9338], ["Zr", 0.1793, 0.5697, 0.7344], ["Zr", 0.806, 0.4823, 0.8692], ["O", 0.9983, 0.025, 0.9569], ["O", 0.4023, 0.3634, 0.9063], ["O", 0.6365, 0.44, 0.8441], ["O", 0.2535, 0.7845, 0.828], ["O", 0.3883, 0.0662, 0.7145], ["O", 0.2756, 0.7551, 0.7127], ["O", 0.9002, 0.0678, 0.7406], ["O", 0.8123, 0.7267, 0.776], ["La", 0.536, 0.0085, 0.7457], ["O", 0.3233, 0.5941, 0.7644], ["Zr", 0.3618, 0.9952, 0.8249], ["O", 0.3226, 0.1647, 0.9614], ["O", 0.102, 0.1023, 0.8933], ["O", 0.1942, 0.3493, 0.6516], ["Zr", 0.4938, 0.8456, 0.9317], ["Zr", 0.3215, 0.3467, 0.6863], ["O", 0.2976, 0.3306, 0.8476], ["La", 0.1811, 0.8868, 0.6886], ["O", 0.0866, 0.5545, 0.8605], ["O", 0.5099, 0.0262, 0.6577], ["O", 0.8143, 0.1606, 0.9618], ["O", 0.7931, 0.292, 0.8571], ["O", 0.6682, 0.35, 0.6546], ["O", 0.5377, 0.4871, 0.7851], ["Zr", 0.8462, 0.0415, 0.9306], ["Zr", 0.2878, 0.6926, 0.8644], ["La", 0.5056, 0.2992, 0.7515], ["La", 0.0564, 0.3243, 0.8692], ["O", 0.9641, 0.6975, 0.6961], ["O", 0.8744, 0.1701, 0.6568], ["O", 0.2559, 0.5116, 0.8944], ["O", 0.5819, 0.8594, 0.7182], ["O", 0.4606, 0.1478, 0.857], ["O", 0.7248, 0.5859, 0.8956], ["O", 0.1926, 0.0104, 0.8422], ["Zr", 0.5284, 0.1871, 0.6821], ["O", 0.4839, 0.5111, 0.6581], ["O", 0.2743, 0.5024, 0.7009], ["La", 0.8906, 0.1512, 0.7914], ["O", 0.5128, 0.4899, 0.9568], ["O", 0.6589, 0.8292, 0.6557], ["O", 0.4381, 0.6784, 0.8429], ["Zr", 0.1502, 0.0025, 0.9313], ["O", 0.334, 0.8002, 0.9022], ["La", 0.9436, 0.8714, 0.863], ["Zr", 0.9208, 0.7165, 0.7394], ["O", 0.2821, 0.768, 0.6441], ["O", 0.9945, 0.9421, 0.6566], ["O", 0.832, 0.6756, 0.9594], ["O", 0.3039, 0.2969, 0.7417], ["Zr", 0.7289, 0.5694, 0.8075], ["O", 0.3394, 0.101, 0.9099], ["O", 0.8234, 0.8734, 0.9072], ["Zr", 0.6266, 0.1298, 0.8741], ["O", 0.1579, 0.8602, 0.9599], ["O", 0.9037, 0.6384, 0.8393], ["O", 0.8262, 0.0129, 0.8397], ["O", 0.5063, 0.3611, 0.7018], ["O", 0.1087, 0.2027, 0.6986], ["Zr", 0.7105, 0.6912, 0.93], ["O", 0.7016, 0.7206, 0.8355], ["O", 0.0705, 0.9278, 0.7308], ["O", 0.0193, 0.4824, 0.6516], ["La", 0.838, 0.963, 0.6899], ["O", 0.814, 0.4649, 0.789], ["Zr", 0.0998, 0.1196, 0.7404], ["La", 0.2704, 0.3909, 0.7936], ["O", 0.1048, 0.1644, 0.7833], ["O", 0.9077, 0.4838, 0.9072], ["La", 0.4349, 0.741, 0.6792], ["O", 0.4166, 0.0707, 0.7855], ["La", 0.0468, 0.5621, 0.8069], ["Zr", 0.3388, 0.4894, 0.9326], ["O", 0.1914, 0.357, 0.9585], ["O", 0.484, 0.9716, 0.96], ["La", 0.5092, 0.5345, 0.8665], ["O", 0.5307, 0.9672, 0.8437], ["O", 0.0632, 0.836, 0.9044], ["O", 0.6785, 0.8542, 0.9567], ["O", 0.6452, 0.9992, 0.906], ["La", 0.7226, 0.5534, 0.6834], ["Zr", 0.8445, 0.3765, 0.7459], ["Zr", 0.8182, 0.3241, 0.9361], ["O", 0.9722, 0.4743, 0.9612], ["La", 0.1013, 0.6707, 0.9287], ["O", 0.6375, 0.2678, 0.9066], ["Zr", 0.2883, 0.1713, 0.8708], ["Zr", 0.0326, 0.344, 0.6758], ["O", 0.6355, 0.8945, 0.7868], ["O", 0.7297, 0.1982, 0.7684], ["O", 0.0472, 0.6412, 0.7541], ["O", 0.3431, 0.1811, 0.6589], ["O", 0.0254, 0.3984, 0.7665], ["O", 0.0698, 0.3598, 0.8205]]}, "definitions": "The barrier for holes is the channel's valence edge less the insulator's, and that for electrons is the insulator's conduction edge less the channel's. By our own rule, the glass's valence edge passes over one filled level for every 20 anions, which in oxides usually puts it 0.2 to 0.7 eV under the highest, and with nitrogen can put it further. Its conduction edge passes over up to as many empty levels that are spread over fewer than ten atoms.", "run_times": ["r²SCAN and HSE06 on the channel's crystal (4 atoms): 11 s on 16 vCPUs (Intel Xeon).", "melt, quench and vibrations of the glass with PET-MAD, 6 runs (98 atoms): 708 to 824 s each on 4 vCPUs (Intel Xeon).", "r²SCAN relaxation of the glass in the DFT code, 6 runs (98 atoms): 171 to 575 s each on 16 vCPUs (AMD EPYC, Intel Xeon).", "levels of the glass in the DFT code, once with HSE06 and twice with dielectric-dependent PBE0, 6 runs (98 atoms): 228 to 655 s each on 16 vCPUs (AMD EPYC, Intel Xeon).", "melt and quench of the insulator on the channel with PET-MAD, 10 runs (275 atoms): 872 to 2,039 s each on 16 vCPUs (AMD EPYC, Intel Xeon).", "r²SCAN relaxation of the stack in the DFT code, 10 runs (365 atoms): 329 to 587 s each on 16 vCPUs (AMD EPYC)."]}